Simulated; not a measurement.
{"formula": "Sr3Cr2MoO9", "space_group": "P-3m1", "property": "surface energy and band edges", "of": {"face": "(1 0 -1 0)", "termination": "half a plane of O, with SrCrO at 0.80 Å, 2 O at 1.60 Å and SrMoO at 2.38 Å beneath it as cut"}, "method": {"name": "r²SCAN+U (U = 1 eV on Cr and 2.7 eV on Mo) on a slab, with HSE06 for the band edges that are marked so", "program": "dft", "known_error": "Magnets with a gap are untested, and on ten faces of other crystals ionisation energies were on average 0.8 eV too low in r²SCAN and 0.4 eV off in HSE06, and up to 1.7 and 1.1 too low. No slab in those tests had a U."}, "notes": ["The slab was started in the crystal's magnetic order, and no other was tried at the face.", "The band edges are the crystal's own, and leave out the face's states in the gap.", "The moments are sizes, for each element's outermost atoms, however deep those lie. Each is within a sphere whose radius is about 0.4 of its atom's shortest bond, so a change in that bond at the face changes the value by that alone.", "The cut leaves half of one plane on each side, and a face that ends in a whole plane can have very different values.", "The cut breaks 26.8 Sr–O (2.64 to 2.88 Å) and 10.7 Cr–O (1.93 to 2.01 Å) bonds per nm², for the two new faces together.", "With a U, the d or f electrons at a face may have several states, and no other was sought.", "The slab is bare and stoichiometric. A learned potential (PET-OMat) chose its cut and starting positions, from which r²SCAN+U relaxed it, with its middle held. A reconstruction may have been missed.", "The remaining notes are on the crystal's structure and ground state.", "In our tests on oxides, the gap in r²SCAN with a U missed measured ones by 0.5 eV on average, and was about as often too wide as too narrow.", "r²SCAN+U can choose the wrong magnetic order, or give one to a crystal that really has none."], "caution": "Some of these results are doubtful; see the notes after them.", "values": {"surface_energy_J_per_m2": 1.29, "ionisation_energy_eV": 5.4, "electron_affinity_eV": 3.96, "ionisation_energy_hse06_eV": 6.28, "electron_affinity_hse06_eV": 3.88, "gap_at_face_eV": 0.95, "filled_surface_states_above_valence_top_eV": 0.49, "tensile_surface_stress_averaged_over_directions_N_per_m": 0.4, "outer_atoms_move_out_from_slab_middle_A": {"O": 0.35}, "moment_within_spheres_of_topmost_atoms_μB": {"Cr": 1.43}, "their_moment_within_spheres_in_the_crystal_μB": {"Cr": 2.27}}, "structure": {"cell": {"a": 5.507, "c": 6.773}, "sites": [["Sr", "1a", 0, 0, 0], ["Sr", "2d", "1/3", "2/3", 0.3117], ["Cr", "2d", "1/3", "2/3", 0.8397], ["Mo", "1b", 0, 0, 0.5], ["O", "3e", 0.5, 0, 0], ["O", "6i", 0.1638, 0.8362, 0.6627]], "relaxed_in": "r²SCAN+U (U = 1 eV on Cr and 2.7 eV on Mo)", "starting_structure": "a calculated one from the Alexandria database", "slab": {"atoms": 150, "thickness_A": 23.8, "surface_cell": {"a": 8.73, "b": 8.73, "gamma": 78.2}}}, "ground_state": {"method": "r²SCAN+U", "program": "dft", "energy_above_hull_meV_per_atom": 0, "magnetic_order": "antiferromagnetic"}, "notes_on_the_results": {"notes": ["Those differ slightly, which adds to the error of any difference between the runs, and can by itself fail a check.", "Relaxing moves O atoms by up to 1.4 Å, so the values are of a face that has rearranged, and may no longer end as it was cut."]}, "run_times": {"this_property": ["The learned potential PET-OMat, first guess at the structure, which DFT may not use (15 atoms): 8 s on 4 vCPUs (AMD EPYC).", "The learned potential PET-OMat, screening and relaxations of candidate slabs, 4 runs (at most 96 atoms): from 62 s (1 face) to 11 min (13 faces) on 16 vCPUs, summing to 21 min.", "r²SCAN+U single point, 25 runs (spin-polarised): from 19 s (45 atoms, 9 k-points, cell with vacuum) to 14 min (90 atoms, 60 k-points, cell with vacuum) on 16 vCPUs, summing to 60 min.", "r²SCAN+U single point, 3 runs (15 atoms, spin-polarised): from 28 s (4×4×4 k-mesh) to 98 s (112 k-points) on 4 vCPUs (Intel Xeon), summing to 3.1 min.", "r²SCAN+U relaxation in a fixed cell, 8 runs (spin-polarised, cell with vacuum): from 50 s (45 atoms, 9 k-points, 7 steps) to 22 min (150 atoms, 8 k-points, 9 steps) on 16 vCPUs, summing to 38 min.", "r²SCAN+U single point with band energies, 4 runs (spin-polarised, cell with vacuum): from 7.9 min (75 atoms, 36 k-points, bands at 26 k-points) to 25 min (150 atoms, 12 k-points, bands at 18 k-points) on 16 vCPUs, summing to 51 min.", "r²SCAN+U single point with band energies (15 atoms, 36 k-points, bands at 1 k-point, spin-polarised): 17 s on 4 vCPUs (Intel Xeon).", "HSE06 single point with band energies (15 atoms, 36 k-points, bands at 2 k-points, spin-polarised): 68 s on 16 vCPUs (Intel Xeon).", "HSE06 single point, 4 runs (spin-polarised, cell with vacuum): from 2.8 min (45 atoms, 9 k-points) to 8.4 min (90 atoms, 3 k-points) on 16 vCPUs, summing to 20 min.", "r²SCAN+U single point, 2 runs (45 atoms, spin-polarised, cell with vacuum): 1.9 min (16 k-points) and 3.4 min (100 k-points) on 16 vCPUs (AMD EPYC).", "Together these used 52 vCPU-hours.", "These runs were for 6 cuts of its faces together."]}}